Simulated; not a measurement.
{"formula": "LaGaF6", "space_group": "R-3m", "property": "lattice thermal conductivity", "of": {"temperature_K": 300}, "method": {"name": "harmonic phonons by finite displacements in r²SCAN", "program": "Our DFT code for the forces and phonopy 4.13 for the interpolation, with our own scripts for the force constants and sums", "known_error": "In our tests of r²SCAN, 11 of 136 crystals with a measured structure had an imaginary mode, and in 7 crystals whose lowest mode was at 20i to 73i cm⁻¹, VASP's lay within 9 cm⁻¹ of it."}, "notes": ["The remaining notes are on the crystal's structure and ground state.", "The gap of a halide in r²SCAN is typically 25 to 35% too narrow, by our tests."], "caution": "Some of these results are doubtful; see the notes after them.", "values": {"conductivity_W_per_m_K": null}, "structure": {"cell": {"a": 6.996, "c": 6.836}, "sites": [["La", "3a", 0, 0, 0], ["Ga", "3b", 0, 0, 0.5], ["F", "18h", 0.1207, 0.8793, 0.6723]], "relaxed_in": "r²SCAN", "starting_structure": "a calculated one from the Alexandria database"}, "ground_state": {"method": "r²SCAN", "program": "our DFT code", "energy_above_hull_meV_per_atom": 49, "magnetic_order": "none"}, "notes_on_the_results": {"notes": ["No conductivity was calculated, since the Boltzmann equation needs every phonon to be real.", "There are imaginary modes at 1 of the 8 wavevectors that were calculated. The lowest calculated mode is 71i cm⁻¹ at Γ. It has 100% of its kinetic energy on F, and moves the atoms mostly perpendicular to c. F moves furthest. So the crystal would distort at 0 K, unless zero-point motion prevents it. Heat can make such a structure stable, which harmonic phonons can't show."]}, "run_times": {"this_property": ["Our DFT code, r²SCAN single point, 28 runs: from 3 s (8 atoms, 128 k-points) to 35 s (16 atoms, 64 k-points) on 4 vCPUs, summing to 7.2 min.", "Our DFT code, r²SCAN single point, 27 runs (32 atoms, 32 k-points): 7 to 45 s each on 16 vCPUs, summing to 6.4 min.", "Our DFT code, r²SCAN DFPT permittivity and Born charges with their ground state (8 atoms, 100 k-points, further k-points of its own for the field's response): 6 s on 4 vCPUs (AMD EPYC).", "phonopy, phonon spectrum and thermal properties from given force constants (8 atoms): 2 s on 4 vCPUs (AMD EPYC).", "phonopy, phonon density of states from given force constants (8 atoms): 2 s on 4 vCPUs (AMD EPYC).", "Together these used 2.2 vCPU-hours."]}}